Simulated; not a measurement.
{"what": "The passage of one Sb atom through monolayer 1T-TiS₂ with two S vacancies, one in each face and as close as they can be.", "series": ["Metals through monolayer 1T-TiS₂ with two S vacancies, one in each face and as close as they can be (the metal changes)", "Sb through openings in monolayer 1T-TiS₂ (the opening changes)", "Sb through sheets with two chalcogen vacancies, one in each face and as close as they can be (the sheet changes)"], "method": "Plane-wave PAW DFT in our DFT code, with a smooth cutoff about 360 eV, Gaussian smearing of 0.05 eV, a dipole correction and a search for lower electronic states at each minimum and top. Structures, and every value that names no other method, are from r²SCAN+rVV10 on a shifted 2×2 k-mesh, at its own lattice constant. The values of HSE06+rVV10, rev-vdW-DF2, RPBE are single points at those structures, and not their own minima or saddles. HSE06's rVV10 has our DFT code's own fitted damping. RPBE has no dispersion. Each value under energies includes the change that r²SCAN+rVV10 gave on a shifted 4×4 k-mesh. The periodic cell is neutral, with one guest, and the sheet free-standing, with no substrate, metal film or field. Energies are static, with no zero-point or thermal terms, and with collinear spin and no spin–orbit coupling.", "search": "The learned potential PET-MAD-S 1.6 proposed the structures: it dropped the atom on up to ten spots of each face (or of one, where they're alike) and put it at 16 random places in the sheet, all within 3.2 Å of the defect's middle, and relaxed 11 ways through, of which 3 had their minima relaxed in DFT. The minima and tops given here were then relaxed in r²SCAN+rVV10, with every atom free and the cell fixed, the tops by a climbing elastic band. The atom was also dropped into the widest channel in r²SCAN+rVV10 itself. The path is the lowest over all those hops, which may be joined through copies by symmetry. Hops that looked far lower than the highest weren't climbed. No path was tried on which the atom stays behind in place of one of the sheet's, so a lower route may exist. The landings and the path were chosen on the coarser k-mesh. In choosing the deepest minimum, three more within 0.15 eV of the lowest were also compared on the finer one.", "lab_check": "The barriers are unchecked, as we found no measured one for a metal's passage through a known opening. Against related measurements, mostly on supported sheets or bulk crystals, r²SCAN+rVV10 missed two of our marks. Taking a top under the free atom's energy plus 0.3 eV as passable, it gave 4 of 5 reported outcomes (3 of them inferred with DFT's help), but not the only one that was blocked, Au at bilayer silica. For K on graphene it gave a binding 46% (0.46 eV) stronger, and a height just over 7% lower, than those on graphite, against marks of 25% and 7%. It met our marks on 6 bond lengths in graphene's holes (1.2% off on average; 4 are EXAFS fits of N-doped carbon powders) and on adatoms' sites and magnetism (5 of 6 right, but not Co's site).", "known_errors": "The search can miss a lower path or minimum. A second one, with other random starts and twice the effort, moved 5 of 58 random cases' barriers by over 0.1 eV: one down by 0.4 eV (53%), and four up by 8 to 14%. Another learned potential led DFT to a barrier over 0.1 eV lower in 2 of 27 (by 4 to 5%), and to such a deeper minimum in 1 of 28 (by 7% of its binding). Cells about twice as large moved 10 barriers by 0.05 eV on average (1.5% of their mean, but 45% of the smallest), and their binding energies by up to 7%, though the cases that depend most on the k-mesh weren't among them. In 4 cases VASP, on the same structures, differed by up to 0.02 eV in the barrier (at most 8%) and up to 0.13 eV in the binding energy (29% of that one).", "definitions": "A minimum counts if the guest has pulled none of the sheet's atoms from its place and lies within 4.0 Å of the defect's axis, or else only where no other was found. A landing is the lowest such one that an atom dropped from that side relaxed into, which can lie within the sheet, or at which the proposed paths stopped at over 1.9 Å from the middle on that side, if the way from there has the same top. A barrier is the path's top over that landing, so it leaves out the energy to get away again afterwards. The binding energy is the free atom's and the empty sheet's, less that of the deepest minimum that counts, which needn't lie on the path. A height is over the sheet's middle plane, as that lies about the atom. The solid metal is rhombohedral Sb.", "empty_sheet": {"cell": "Ti16S30", "unstrained_lattice_constant_A": 3.411, "faces_are_alike": true, "widest_straight_channel_radius_to_the_nuclei_A": 2.22, "cell_moment_muB": {"r²SCAN+rVV10": 4.0, "HSE06+rVV10": 4.0, "rev-vdW-DF2": 3.29, "RPBE": 3.78}, "work_function_of_the_upper_face_eV": 5.61, "about": "This is the lowest form that was found from starts near the plain cut. One whose atoms have hopped to other sites could be lower.", "largest_move_as_the_opening_relaxed_A": 0.51}, "free_atom_moment_muB": {"r²SCAN+rVV10": 3.0, "HSE06+rVV10": 3.0, "rev-vdW-DF2": 3.0, "RPBE": 3.0}, "outcome": "In its deepest minimum the guest has opened a bond of the sheet, and pushed one S 2.3 Å from its site. That minimum still counts, as each atom keeps at least half of its bonds.", "energies": {"barrier_from_above_eV": {"r²SCAN+rVV10": 1.09, "HSE06+rVV10": 1.09, "rev-vdW-DF2": 1.12, "RPBE": 1.11}, "top_over_the_free_atom_eV": {"r²SCAN+rVV10": -1.22, "HSE06+rVV10": -1.51, "rev-vdW-DF2": -1.45, "RPBE": -0.47}, "deepest_minimum_over_the_solid_metal_eV": {"r²SCAN+rVV10": 0.48}, "top_over_the_solid_metal_eV": {"r²SCAN+rVV10": 1.57}, "deepest_minimum_over_an_adatom_on_the_perfect_sheet_eV": {"r²SCAN+rVV10": -0.78, "HSE06+rVV10": -1.33, "rev-vdW-DF2": -0.69, "RPBE": -0.39}, "top_over_an_adatom_on_the_perfect_sheet_eV": {"r²SCAN+rVV10": 0.31, "HSE06+rVV10": -0.24, "rev-vdW-DF2": 0.43, "RPBE": 0.72}}, "rates": {"about": "log₁₀ of the passages a second of an atom at the upper landing, by Arrhenius's law with an assumed, and not calculated, attempt frequency of 10¹³ per second. It leaves out getting away on the far side, and the atom's leaving by easier ways.", "at_100_C": {"r²SCAN+rVV10": -1.7, "HSE06+rVV10": -1.7, "rev-vdW-DF2": -2.1, "RPBE": -2.0, "spread_in_decades": 0.4}, "at_400_C": {"r²SCAN+rVV10": 4.8, "HSE06+rVV10": 4.8, "rev-vdW-DF2": 4.6, "RPBE": 4.7, "spread_in_decades": 0.2}}, "landing_from_above": {"height_A": 1.73, "nearest_neighbours_A": {"S": [2.56], "Ti": [2.83, 2.87, 2.93]}, "guest_hirshfeld_moment_muB": 0.01, "guest_bader_charge_e": -0.05, "sheet_bonds_opened": ["S–Ti from 2.51 to 4.13 Å"], "sheet_bonds_made": ["S–Ti from 4.42 to 2.47 Å"], "largest_move_of_a_sheet_atom_A": 2.29, "cell_moment_muB": {"r²SCAN+rVV10": 2.96, "HSE06+rVV10": 3.0, "rev-vdW-DF2": 2.1, "RPBE": 2.25}, "work_function_of_the_upper_face_eV": 5.5}, "top_of_the_path": {"height_A": -0.67, "nearest_neighbours_A": {"S": [2.47], "Ti": [2.6, 2.63, 3.14]}, "guest_hirshfeld_moment_muB": 0.0, "guest_bader_charge_e": -0.22, "sheet_bonds_opened": ["S–Ti from 2.30 to 3.61 Å"], "largest_move_of_a_sheet_atom_A": 1.0, "cell_moment_muB": {"r²SCAN+rVV10": 2.99, "HSE06+rVV10": 1.0, "rev-vdW-DF2": 2.08, "RPBE": 2.43}, "about_the_moments": "On so coarse a k-mesh a hybrid can give a sheet with little or no gap a false moment.", "work_function_of_the_upper_face_eV": 5.59, "energy_of_bending_the_sheet_alone_eV": 2.41}, "path": {"about": "From above to below, in r²SCAN+rVV10, without the finer mesh. Energies count from the landing from above, and the images' include the smearing's entropy.", "steps": [{"minimum_eV": 0.0, "height_A": 1.73, "nearest_neighbours_A": {"S": [2.56], "Ti": [2.83, 2.87, 2.93]}}, {"hop": "climbed", "top_eV": 0.96, "images_height_A": [1.73, 2.11, 1.98, 1.74, 1.15, 0.6, 0.16], "images_eV": [0.0, 0.16, 0.13, 0.38, 0.5, 0.96, 0.91], "images_cell_moment_muB": [3.0, 2.7, 3.0, 2.0, 3.0, 3.0, 3.0]}, {"minimum_eV": 0.91, "height_A": 0.16, "nearest_neighbours_A": {"S": [2.48], "Ti": [2.69, 2.7, 2.93]}}, {"hop": "climbed", "top_eV": 1.1, "images_height_A": [0.16, -0.67, -1.29, -1.88, -1.93, -2.04, -2.1, -1.73], "images_eV": [0.91, 1.1, 0.74, 0.19, 0.17, 0.23, 0.15, 0.0], "images_cell_moment_muB": [3.0, 3.0, 3.0, 3.0, 3.0, 3.0, 2.7, 3.0], "its_dips_relaxed": [{"minimum_eV": 0.12, "height_A": -1.97, "nearest_neighbours_A": {"S": [2.57], "Ti": [2.84, 2.91]}}]}, {"minimum_eV": 0.0, "height_A": -1.73, "nearest_neighbours_A": {"S": [2.56], "Ti": [2.83, 2.87, 2.93]}}], "crosses_this_far_from_the_axis_A": 0.7, "higher_paths_tops_eV": [1.13]}, "structures": {"about": "Cartesian positions in Å, from r²SCAN+rVV10, of the guest and of 24 of the sheet's atoms about its way.", "cell": [[13.645, 0.0, 0.0], [-6.822, 11.817, 0.0], [0.0, 0.0, 17.0]], "empty": ["Ti -1.10 1.92 0.00", "Ti -2.64 4.57 0.00", "S -0.89 3.58 1.48", "S -2.65 2.56 -1.48", "Ti 1.10 -1.92 0.00", "S 2.65 -2.56 1.48", "S 0.89 -3.58 -1.48", "Ti 2.85 1.65 -0.14", "S 4.23 0.52 1.38", "S 2.38 -0.47 -1.25", "Ti 0.89 4.48 -0.01", "S 2.57 3.41 1.38", "S 0.79 2.30 -1.25", "S -0.85 5.42 -1.43", "Ti 4.32 -1.47 -0.01", "S 4.38 2.52 -1.50", "S -4.38 -2.52 1.50", "Ti -4.32 1.47 0.01", "S -2.38 0.47 1.25", "S -4.23 -0.52 -1.38", "Ti -0.89 -4.48 0.01", "Ti -2.85 -1.65 0.14", "S -0.79 -2.30 1.25", "S -2.57 -3.41 -1.38"], "landing_from_above": ["Sb 0.70 0.10 1.71", "Ti -1.05 1.74 0.15", "Ti -2.61 4.49 0.04", "S -0.85 3.52 1.54", "S -2.65 2.42 -1.34", "Ti 1.42 -1.74 -0.32", "S 2.65 -2.59 1.37", "S 0.85 -3.61 -1.51", "Ti 2.60 1.45 -0.06", "S 4.19 0.42 1.44", "S 2.77 -0.47 -1.58", "Ti 0.84 4.46 0.01", "S 2.52 3.35 1.45", "S 0.74 2.36 -1.29", "S -0.85 5.37 -1.40", "Ti 4.44 -1.55 0.01", "S 4.27 2.45 -1.38", "S -4.32 -2.51 1.58", "Ti -4.35 1.52 0.16", "S -2.72 0.55 1.60", "S -4.33 -0.46 -1.33", "Ti -0.83 -4.78 -0.19", "Ti -2.94 -1.37 0.17", "S -0.65 -0.65 -0.33", "S -2.47 -3.30 -1.15"], "top_of_the_path": ["Sb -0.11 0.41 -0.63", "Ti -1.65 1.91 0.83", "Ti -2.61 4.61 0.10", "S -0.79 3.80 1.69", "S -2.63 2.48 -1.11", "Ti 1.24 -1.83 -0.29", "S 2.67 -2.47 1.33", "S 0.90 -3.63 -1.62", "Ti 2.80 1.54 -0.35", "S 4.17 0.47 1.27", "S 2.75 -0.57 -1.63", "Ti 0.87 4.43 -0.03", "S 2.54 3.29 1.25", "S 0.93 2.40 -1.64", "S -0.87 5.35 -1.40", "Ti 4.37 -1.48 -0.13", "S 4.41 2.54 -1.57", "S -4.36 -2.59 1.48", "Ti -4.49 1.46 0.18", "S -2.88 0.32 1.82", "S -4.19 -0.46 -1.27", "Ti -0.82 -4.43 -0.04", "Ti -2.80 -1.58 0.24", "S -0.67 -2.25 1.13", "S -2.55 -3.33 -1.37"]}, "run_times": ["relaxation with r²SCAN+rVV10 in our DFT code (3 atoms): 6 s on 8 vCPUs (AMD EPYC).", "starting structures, relaxed by the learned potential PET-MAD-S 1.6 (46 atoms): 52 s on 4 vCPUs (AMD EPYC).", "r²SCAN+rVV10 relaxations in our DFT code, with searches for lower electronic states, 26 runs (46 to 47 atoms): 158 to 721 s each on 16 vCPUs (AMD EPYC, Intel Xeon).", "a search for resting places and paths, by the learned potential PET-MAD-S 1.6 (47 atoms): 369 s on 8 vCPUs (AMD EPYC).", "r²SCAN+rVV10 climbing elastic band in our DFT code, with a search for lower electronic states at its top, 5 runs (47 atoms): 487 to 4,805 s each on 16 vCPUs (AMD EPYC, Intel Xeon).", "single points in our DFT code, with searches for lower electronic states, by r²SCAN+rVV10, rev-vdW-DF2, RPBE, 7 runs (1 to 47 atoms): 31 to 1,690 s each on 16 vCPUs (AMD EPYC, AMD EPYC 9755, Intel Xeon, Intel Xeon 6975P-C).", "HSE06+rVV10 single point in our DFT code, started from r²SCAN+rVV10's, with searches for lower electronic states, 2 runs (47 atoms): 38 to 52 s each on one H100.", "single points in our DFT code, with searches for lower electronic states, by r²SCAN+rVV10 (46 atoms): 158 s on 16 vCPUs (AMD EPYC).", "HSE06+rVV10 single point in our DFT code, started from r²SCAN+rVV10's, with searches for lower electronic states, 2 runs (1 to 46 atoms): 11 to 56 s each on one H200.", "r²SCAN+rVV10 relaxation of the solid metal in our DFT code (2 atoms): 10 s on 8 vCPUs (AMD EPYC)."]}